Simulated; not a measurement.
{"formula": "K2GeF6", "space_group": "P-3m1", "property": "point defect", "of": {"defect": "F vacancy"}, "method": {"name": "HSE06 supercell at one k-point, with the atoms held where r²SCAN left them after a search in PBEsol, and corrected for its size", "program": "VASP 6.6.1, with our DFT code for the band gap and the permittivities, and pydefect 0.10.1 for the correction", "known_error": "Seven anion vacancies' levels were 0.5 eV from measured ones on average."}, "notes": ["Charges from +1 to −1 were calculated, in a supercell of 54 atoms whose images lie 9.7 Å apart. There, at one mean-value k-point, away from Γ, VASP relaxed five defect structures with PBEsol, and then, with r²SCAN, the best at each charge that the defect held. A relaxation stops, often at its first step in the second functional, once it is predicted to gain under 4 meV more in the first or 8 meV in the second, and that gain is counted. One that runs out of steps may have up to 50 meV left. The size correction (after Kumagai and Oba) uses a static permittivity of 5.7 to 7.5 by axis.", "The remaining notes are on the crystal's structure and ground state.", "The gap of a halide in r²SCAN is typically 25 to 35% too narrow, by our tests."], "caution": "Some of these results are doubtful; see the notes after them.", "values": {"host_band_gap_eV": 8.74, "stable_charges": [1, 0, -1], "transition_levels": [{"charges": "+1/0", "above_valence_band_eV": 5.78, "below_conduction_band_eV": 2.96}, {"charges": "0/-1", "above_valence_band_eV": 6.19, "below_conduction_band_eV": 2.55}]}, "structure": {"cell": {"a": 5.61, "c": 4.614}, "sites": [["K", "2d", "1/3", "2/3", 0.2991], ["Ge", "1a", 0, 0, 0], ["F", "6i", 0.1539, 0.8461, 0.7805]], "relaxed_in": "r²SCAN", "starting_structure": "a measured one from the Crystallography Open Database"}, "ground_state": {"method": "r²SCAN", "program": "our DFT code", "energy_above_hull_meV_per_atom": 0, "magnetic_order": "none"}, "notes_on_the_results": {"notes": ["VASP then ran HSE06 on three of the defect's structures and on the perfect cell, with the atoms held. Those are the states that were stable in r²SCAN or might become so, and the hybrid hasn't tested any other charge. The valence-band top is the perfect cell's highest level, moved by r²SCAN's step from its k-point to the true top, and the gap of 8.7 eV is HSE06's by our DFT code.", "As the Fermi level rises through the gap, the defect's charge goes from +1 to 0, then −1. (+1/0) lies 5.78 eV above the valence-band top and 2.96 eV below the conduction-band bottom. (0/−1) lies 6.19 eV above the valence-band top and 2.55 eV below the conduction-band bottom.", "Counting from the valence-band top, the study from r²SCAN's energies, in the same gap, has (+1/0) at 5.66 eV; (0/−1) at 6.21 eV.", "At a charge of +1, its nearest Ge (at first 1.81 Å away) moves about 0.2 Å outwards. At a charge of 0, with one unpaired electron and 49% of the atoms' spin on one Ge, its nearest Ge (at first 1.81 Å away) moves about 0.05 Å inwards. At a charge of −1, its nearest Ge (at first 1.81 Å away) moves about 0.3 Å inwards.", "HSE06 often makes so wide a gap too narrow, by a few tenths of an eV or, in the widest, by over 2 eV, so levels may lie further from one edge or both than is given, and one just inside the true gap may be missed."]}, "run_times": {"this_property": ["Our DFT code, r²SCAN single point (9 atoms, 80 k-points): 5 s on 4 vCPUs (AMD EPYC).", "Our DFT code, HSE06 single point with band energies (9 atoms, 48 k-points, bands at 2 k-points): 18 s on 16 vCPUs (AMD EPYC).", "Our DFT code, r²SCAN single point with band energies (9 atoms, 175 k-points, bands at 4 k-points): 7 s on 4 vCPUs (AMD EPYC).", "Our DFT code, r²SCAN DFPT Γ-point phonons, permittivity and Born charges with their ground state (9 atoms, 80 k-points, further k-points of its own for the field's response): 13 s on 16 vCPUs (AMD EPYC).", "pydefect, finite-size charge corrections, 6 runs: 2 to 3 s each on 4 vCPUs, summing to 15 s.", "Its runs, timed or not, include those on the perfect crystal, and the semilocal search for the defect's structures."]}}